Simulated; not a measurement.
{"series": "Exchange of hydroxide, oxide or water for C₂H₄O₂, to give Hf(IV) with n × acetate, at a net charge of −2", "what_changes": "the number of ligands, n", "about": "These values are gathered from the members' own records, and the series may have further members that aren't given here. A pair of members is compared in the methods that have both. The methods disagree on it if two put it in opposite orders, each by more than any stated margin, and it's otherwise too close to tell if one is within that margin. Signs are counted likewise. A percentage is null where the mean size is within the margin. Agreement between methods doesn't show that they're right.", "quantities": [{"quantity": "log₁₀ K of exchange, with 12 outer waters", "methods_and_checks": ["Single points in def2-TZVPD and SMD water, with any CCSD(T) in a local approximation (DLPNO) and near its basis limit, on B3LYP-D4's structures and vibrations of the lowest forms that a learned potential proposed, at 25 °C. Any CCSD(T) has ωB97M-V's outer waters. All methods share their arrangements, which scatter by about 6 kJ/mol a solute, so small differences between members may be chance. We found too few measured constants of this sort to check it. As a rough guide, this is the check of our binding constants. Against 553 binding constants that were measured, or follow from measured constants, ωB97M-V's values with 12 outer waters were 2.5 powers of ten off on average (50% of their mean size), with a mean error of +1.8."], "members": [{"member": "n = 1", "note": "[Hf(OH)₆]²⁻ + C₂H₄O₂ ⇌ [Hf(C₂H₃O₂)(OH)₅]²⁻ + H₂O. Its record lists a doubt.", "ωB97M-V": 7.0, "PBE0-D3(BJ)": 5.1, "r²SCAN-D4": 6.3, "CCSD(T)": 6.9}, {"member": "n = 2", "note": "[Hf(C₂H₃O₂)(OH)₅]²⁻ + C₂H₄O₂ ⇌ [Hf(C₂H₃O₂)₂(OH)₄]²⁻ + H₂O.", "ωB97M-V": 4.8, "PBE0-D3(BJ)": 4.1, "r²SCAN-D4": 3.8, "CCSD(T)": 4.7}], "agreement": {"margin": 0.5, "all methods": {"on_each_member's_sign": {"agree": 2, "disagree": 0}, "on_each_pair's_order": {"agree": 1, "disagree": 0}}, "PBE0-D3(BJ) against ωB97M-V": {"on_each_member's_sign": {"agree": 2, "disagree": 0}, "on_each_pair's_order": {"agree": 1, "disagree": 0}, "mean_difference": -1.3, "mean_absolute_difference_as_percent_of_the_mean_size": 22.0, "mean_absolute_difference_in_changes_between_members_as_percent_of_their_mean_size": 54.5}, "r²SCAN-D4 against ωB97M-V": {"on_each_member's_sign": {"agree": 2, "disagree": 0}, "on_each_pair's_order": {"agree": 1, "disagree": 0}, "mean_difference": -0.85, "mean_absolute_difference_as_percent_of_the_mean_size": 14.4, "mean_absolute_difference_in_changes_between_members_as_percent_of_their_mean_size": 13.6}, "CCSD(T) against ωB97M-V": {"on_each_member's_sign": {"agree": 2, "disagree": 0}, "on_each_pair's_order": {"agree": 1, "disagree": 0}, "mean_difference": -0.1, "mean_absolute_difference_as_percent_of_the_mean_size": 1.7, "mean_absolute_difference_in_changes_between_members_as_percent_of_their_mean_size": 0.0}}}, {"quantity": "log₁₀ K of exchange, with no outer waters", "methods_and_checks": ["Single points in def2-TZVPD and SMD water, with any CCSD(T) in a local approximation (DLPNO) and near its basis limit, on B3LYP-D4's structures and vibrations of the lowest forms that a learned potential proposed, at 25 °C. Each species' form was chosen by ωB97M-V, allowing for outer waters, and so needn't be its lowest without them, or in another method. We found too few measured constants of this sort to check it. As a rough guide, this is the check of our binding constants. Against 553 binding constants that were measured, or follow from measured constants, ωB97M-V's values with no outer waters were 9.3 powers of ten off on average (185% of their mean size), with a mean error of +9.3."], "members": [{"member": "n = 1", "note": "[Hf(OH)₆]²⁻ + C₂H₄O₂ ⇌ [Hf(C₂H₃O₂)(OH)₅]²⁻ + H₂O. Its record lists a doubt.", "ωB97M-V": 5.9, "PBE0-D3(BJ)": 5.4, "r²SCAN-D4": 6.4, "LC-ωPBE-D3(BJ)": 5.4, "CCSD(T)": 5.9}, {"member": "n = 2", "note": "[Hf(C₂H₃O₂)(OH)₅]²⁻ + C₂H₄O₂ ⇌ [Hf(C₂H₃O₂)₂(OH)₄]²⁻ + H₂O.", "ωB97M-V": 5.3, "PBE0-D3(BJ)": 5.5, "r²SCAN-D4": 5.2, "LC-ωPBE-D3(BJ)": 5.6, "CCSD(T)": 5.1}], "agreement": {"margin": 0.5, "all methods": {"on_each_member's_sign": {"agree": 2, "disagree": 0}, "on_each_pair's_order": {"agree": 0, "disagree": 0, "too_close_to_tell": 1}}, "PBE0-D3(BJ) against ωB97M-V": {"on_each_member's_sign": {"agree": 2, "disagree": 0}, "on_each_pair's_order": {"agree": 0, "disagree": 0, "too_close_to_tell": 1}, "mean_difference": -0.15, "mean_absolute_difference_as_percent_of_the_mean_size": 6.3, "mean_absolute_difference_in_changes_between_members_as_percent_of_their_mean_size": 116.7}, "r²SCAN-D4 against ωB97M-V": {"on_each_member's_sign": {"agree": 2, "disagree": 0}, "on_each_pair's_order": {"agree": 1, "disagree": 0}, "mean_difference": 0.2, "mean_absolute_difference_as_percent_of_the_mean_size": 5.4, "mean_absolute_difference_in_changes_between_members_as_percent_of_their_mean_size": 100.0}, "LC-ωPBE-D3(BJ) against ωB97M-V": {"on_each_member's_sign": {"agree": 2, "disagree": 0}, "on_each_pair's_order": {"agree": 0, "disagree": 0, "too_close_to_tell": 1}, "mean_difference": -0.1, "mean_absolute_difference_as_percent_of_the_mean_size": 7.1, "mean_absolute_difference_in_changes_between_members_as_percent_of_their_mean_size": 133.3}, "CCSD(T) against ωB97M-V": {"on_each_member's_sign": {"agree": 2, "disagree": 0}, "on_each_pair's_order": {"agree": 1, "disagree": 0}, "mean_difference": -0.1, "mean_absolute_difference_as_percent_of_the_mean_size": 1.8, "mean_absolute_difference_in_changes_between_members_as_percent_of_their_mean_size": 33.3}}}, {"quantity": "the product's shortest bond from the centre to that ligand, in Å", "methods_and_checks": ["B3LYP-D4 in C-PCM water, with no outer waters. Each species' form was chosen by ωB97M-V, allowing for outer waters, and so needn't be its lowest without them, or in another method."], "members": [{"member": "n = 1", "note": "In [Hf(C₂H₃O₂)(OH)₅]²⁻.", "B3LYP-D4": 2.414}, {"member": "n = 2", "note": "In [Hf(C₂H₃O₂)₂(OH)₄]²⁻.", "B3LYP-D4": 2.226}]}]}